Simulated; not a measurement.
{"formula": "V3PN", "space_group": "Cmcm", "property": "orbital make-up of the electronic states", "method": {"name": "r²SCAN, with Löwdin's projections of the states", "program": "our DFT code", "known_error": "In our tests on 61 crystals, our DFT code and VASP agreed within 0.05 eV on a centre and 1 point on a share nine times in ten, but another choice of orbitals often changes a share by 10 to 60% of itself, and typically moves a centre by 0.1 eV, or by 0.3 for an early metal's d and 0.7 for a metal's p."}, "notes": ["Our DFT code projects the states on free atoms' orbitals, made orthogonal by Löwdin's method, and our own script averages over energy, so counts and shares are approximate.", "A shell's centre is the mean energy of the middle 80% of its filled states, over all its element's atoms, and its marks are the means around their 10% and 90% points. Its count includes its share of the bonds, so a formally empty shell has one too.", "What a shell has below the lowest energy that is counted, as in the 2s bands of N, O and F, is left out, so its count can be short.", "Energies are from the Fermi level, and states are counted down to −12 eV. A shell may have gaps between its marks, so its centre is a mean and needn't be a level. Weight in a distant band can pull a mark far out, and the centre too.", "Densities of states are of both spins, and are converged to about 5%, except beside narrow peaks and in dips. Those at the Fermi level are averaged over about 0.1 eV, so beside a steep edge they take in its tail.", "The rest of the states lies in shells that aren't named, such as most elements' outer s, or in no orbital, as between the atoms. Most metals' empty p shells aren't projected on, so their neighbours' counts and shares take in part of that weight."], "structure": {"cell": {"a": 3.099, "b": 9.651, "c": 7.338}, "sites": [["V", "4c", 0, 0.0662, 0.25], ["V", "8f", 0, 0.3654, 0.0508], ["P", "4c", 0, 0.748, 0.25], ["N", "4a", 0, 0, 0]], "relaxed_in": "r²SCAN", "starting_structure": "a calculated one from the Materials Project"}, "values": {"filled_shells": {"V 3d": {"electrons_per_atom": 3.9, "centre_eV": -2.65, "lower_mark_eV": -6.4, "upper_mark_eV": -0.4}, "P 3p": {"electrons_per_atom": 3.7, "centre_eV": -5.33, "lower_mark_eV": -7.3, "upper_mark_eV": -3.4}, "N 2p": {"electrons_per_atom": 4.1, "centre_eV": -6.27, "lower_mark_eV": -7.6, "upper_mark_eV": -4.3}}, "states_at_the_fermi_level_per_eV_per_atom": 0.63, "mean_states_per_eV_per_atom_in_ranges_from_the_fermi_level": {"−1.5 to 0 eV": 0.52, "−0.3 to 0 eV": 0.59, "0 to 0.3 eV": 0.78, "0 to 1.5 eV": 1.14}, "shares_at_the_fermi_level_percent": {"V 3d": 90, "P 3p": 3, "N 2p": 2, "the rest": 4}, "states_at_the_fermi_level_per_eV_per_atom_of_its_element": {"V 3d": 0.94, "P 3p": 0.11, "N 2p": 0.072}}, "ground_state": {"method": "r²SCAN", "program": "our DFT code", "energy_above_hull_meV_per_atom": 17, "magnetic_order": "none"}, "notes_on_the_results": {"notes": ["Within 1.5 eV of the Fermi level the density of states, per eV and atom and averaged over about 0.1 eV, is highest (1.58) at the upper end of that range. Within 1.5 eV of the Fermi level it is lowest (0.37) at −1.05 eV."]}, "run_times": {"this_property": ["Our DFT code, r²SCAN single point with density of states (10 atoms, 720 k-points, 4,356-point k-mesh for the density of states): 20 s on 16 vCPUs (AMD EPYC)."]}}